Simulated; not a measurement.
{"formula": "ErFe2Si2", "space_group": "I4/mmm", "property": "optical response and colour of a metal", "method": {"name": "r²SCAN", "program": "our DFT code", "known_error": "In our tests on 21 metals, its reflectance near 633 nm missed the measured one by 4 percentage points in the median, but by 19 to 28 in copper, TiN and AuAl₂, and in an earlier test by 38 in VN."}, "notes": ["The spectrum is that of independent particles, without local fields or spin–orbit coupling. The free electrons' damping isn't calculated, but taken as 0.1 eV. The transitions between bands are smeared by 0.1 eV, and their lifetimes, which would smooth peaks and dips, are left out.", "A reflectance is a flat surface's at normal incidence, and the colour is that of its mirror reflection in daylight. They and ε are means over polarisations. The film is free-standing and has that mean ε, and the sunlight is AM1.5G. The sphere is far smaller than the wavelength, and a value for a range is a mean over photon energy. The dip is the lowest clear local minimum from 390 to 750 nm, and its place is only rough.", "These are the figures of the magnetic order that is given, and can change much with that order. The plasma energy and colour can be far off if the moments are false. The 4f electrons of Er are held in the core, so every transition from or to them is missing.", "The lowest plasmon is taken as the first energy at which ε₁ rises through zero with an ε₂ under 2, or under 5 if that zero is sharp. The strongest peak of energy loss can lie far higher. Over 8 eV ε₁ often grazes zero, so the plasmon can be many eV wide, and another zero could have counted. Its energy hasn't been tested against measurement.", "The remaining notes are on the crystal's structure and ground state.", "Er is calculated as trivalent, with its 4f electrons held in the core, so their moment and levels are left out. Its PAW file is pslibrary's, regenerated with an added f projector that was set by agreement with VASP.", "r²SCAN can give a metal moments that are too large, or that the real one lacks, and can choose the wrong order."], "structure": {"cell": {"a": 3.83, "c": 10.421}, "sites": [["Er", "2a", 0, 0, 0], ["Fe", "4d", 0, 0.5, 0.25], ["Si", "4e", 0, 0, 0.3867]], "relaxed_in": "r²SCAN", "starting_structure": "a calculated one from the Materials Project"}, "values": {"unscreened_plasma_energy_of_free_electrons_eV": 4.03, "least_unscreened_plasma_energy_over_polarisations_eV": 3.53, "polarisation_of_plasmon_and_onset": "along c", "lowest_plasmon_eV": 17.21, "interband_onset_eV": null, "reflectance_percent": {"450 nm": 39, "550 nm": 46, "633 nm": 47, "650 nm": 48}, "permittivity_at_633_nm": {"ε1": 1.6, "ε2": 15}, "dip_in_reflectance": {"wavelength_nm": 430, "reflectance_percent": 38}, "interband_ε2": {"0.5 eV": 40, "0.75 eV": 32, "1 eV": 26, "1.25 eV": 22, "1.5 eV": 20, "2 eV": 15, "3 eV": 11, "5 eV": 8.1}, "colour_CIELAB": {"L*": 73, "a*": -1, "b*": 7, "C*": 7}, "sunlight_absorbed_by_an_opaque_piece_percent": 47, "daylight_through_a_10_nm_film_percent": 31, "width_of_hyperbolic_range_eV": 0.0, "absorption_of_a_small_sphere_in_water_um2_per_um3": {"400 to 700 nm": 17, "700 to 1350 nm": 6.6}, "mean_interband_ε2_from_800_to_2500_nm": 27}, "ground_state": {"method": "r²SCAN", "program": "our DFT code", "energy_above_hull_meV_per_atom": 0, "magnetic_order_without_4f_moments": "ferromagnetic"}, "notes_on_the_results": {"notes": ["The free electrons' plasma energy is 4.03 eV (3.5 across c and 4.9 along c). The plasmon is given for light polarised along c, where the crystal conducts best. That polarisation's ε₁ first rises through zero at 1.95 eV, but with an ε₂ of 11 that is too damped to count as a plasmon. The lowest zero that is sharp, or has little loss, is the plasmon at 17.21 eV.", "Up to 8 eV, the mean ε₂ of the transitions between bands has a local peak of 9.1 at 6.0 eV. For light polarised along c, the ε₂ of the transitions between bands is already over 1 at 0.3 eV, the lowest energy that is looked at, so no onset is given. A clear window, in which it stays under 1 just above the plasmon, is looked for only where the plasmon lies under 5 eV.", "At 633 nm, depending on the polarisation, it reflects 49% across c and 43% along c, a contrast of 6 points.", "The absorption of a small sphere of it in water has no strong, clear peak between 0.5 and 5 eV, but rises to 54 μm² per μm³ by 5 eV. The sphere's plasmon needs ε₁ near −3.5 and a small ε₂.", "From 0.77 eV to 1.94 eV, ε₁ is negative for one polarisation and positive for another, and that is the widest of several such stretches. But to count as hyperbolic it has to be larger in size than ε₂ in both, and no such range is 0.05 eV wide. Within that stretch it comes nearest at 1.20 eV, where ε is 5.4 + 25i across c and −14 + 21i along c."]}, "run_times": {"this_property": ["Our DFT code, r²SCAN single point with independent-particle optics (5 atoms, 1,125 k-points, 39 empty bands, spin-polarised): 5.6 min on 4 vCPUs (AMD EPYC)."]}}